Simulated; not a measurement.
{"formula": "C9H10ClFO2S", "space_group": "P-1", "property": "relaxed structure and formation energy", "method": {"name": "r²SCAN+rVV10", "program": "dft", "known_error": "On molecular and organic crystals with hydrogen in our tests, none with a Hubbard U, it put 14 formation energies 0.1 eV per atom below their measured enthalpies, and made volumes 5% too small, on average. Its competing phases and elements may have used any of our builds. Put on one zero, their energies agreed within 0.13 meV per atom in nine of ten, but about one magnetic run in fifty ended in another state."}, "notes": ["The hull is built from a list of measured and predicted phases of these elements, in the same method. Most of those were relaxed by a learned potential and then loosely by DFT, which in a few left the potential's cell as it was.", "The formation energy leaves out zero-point energy, which matters with so much hydrogen.", "The cohesive energy is relative to free atoms, and not to free molecules.", "An organic compound can lie far above the hull and still keep, since its bonds change only over high barriers.", "The groups are judged by their atoms' distances, and leave out bonds to metals.", "A label such as C1 counts that element's sites, in the structure's order.", "Our list of phases has no other structure of this formula, so none was compared.", "In a crystal of molecules, the gap in r²SCAN+rVV10 was typically 35 to 45% narrower than by G₀W₀ in our tests."], "values": {"formation_energy_eV_per_atom": -0.3, "energy_above_hull_meV_per_atom": 240, "cohesive_energy_eV_per_atom": 4.62, "band_gap_eV": 3.95, "gap_is_direct": false, "least_direct_gap_eV": 4.02, "density_g_per_cm3": 1.63, "volume_Å3_per_atom": 10.07, "magnetic_order": "none", "covalent_groups_of_non_metals_per_formula_unit": {"C9H10ClFO2S": 1}, "dimensions_of_bonding": 0, "is_polar": false, "nearest_neighbours_Å": {"H–O": 0.99, "C–H": 1.08, "C–F": 1.35, "C–C": 1.38, "O–S": 1.51, "C–Cl": 1.8}, "neighbours": {"C1, C2, C5 and C7": "1 H at 1.08 Å and 2 C at 1.38 to 1.39 Å (C–C–C 118 to 120°)", "C3": "2 C at 1.38 and 1.39 Å (122° apart) and 1 S at 1.78 Å", "C4": "1 F at 1.35 Å and 2 C at 1.38 and 1.39 Å", "C6": "2 H at 1.09 and 1.10 Å (111° apart), 1 C at 1.52 Å and 1 S at 1.82 Å (C–C–S 108°)", "C8": "2 H at 1.09 Å (111° apart), 1 C at 1.52 Å and 1 Cl at 1.80 Å (C–C–Cl 110°)", "C9": "1 H at 1.10 Å, 1 O at 1.41 Å and 2 C at 1.52 Å", "H1, H2, H3, H4, H5, H6, H7, H8 and H10": "1 C at 1.08 to 1.10 Å", "H9": "1 O at 0.99 Å, facing 1 O at 1.71 Å (O–H···O 173°)", "O1": "1 S at 1.51 Å", "O2": "1 H at 0.99 Å and 1 C at 1.41 Å", "S": "1 O at 1.51 Å and 2 C at 1.78 and 1.82 Å", "Cl": "1 C at 1.80 Å", "F": "1 C at 1.35 Å"}, "lowest_mixture_of_other_formulas": [{"formula": "C", "share_of_atoms": 0.333}, {"formula": "CH4", "space_group": "I-43m", "share_of_atoms": 0.208, "formation_energy_eV_per_atom": -0.258, "structure_is_from": "the Materials Project"}, {"formula": "(H3O)Cl", "space_group": "R3m", "share_of_atoms": 0.208, "formation_energy_eV_per_atom": -0.969, "structure_is_from": "the Materials Project"}, {"formula": "(H3O)F", "space_group": "Pnma", "share_of_atoms": 0.208, "formation_energy_eV_per_atom": -1.363, "structure_is_from": "the Materials Project"}, {"formula": "S", "share_of_atoms": 0.042}], "energy_above_that_mixture_meV_per_atom": 240}, "measured": ["Measured at 298 K: a = 5.760 Å, b = 7.792 Å, c = 12.005 Å, α = 75.97°, β = 89.04° and γ = 87.63° (Journal of Organic Chemistry, 2007; COD 4022864). The relaxed volume is 7.5% smaller. In the measured cell, the relaxed fractional coordinates put every atom but H within 0.16 Å of its measured place, and every H within 0.24 Å. A measured place of H is often rough, above all where it was found with X-rays, which hardly see H and put it too near the atom that it is bonded to.", "Measured: volume 10.88 Å³/atom (298 K, diffraction)."], "structure": {"cell": {"a": 5.638, "b": 7.609, "c": 11.733, "alpha": 74.09, "beta": 87.01, "gamma": 88.74}, "sites": [["C", "2i", 0.068, 0.187, 0.0837], ["C", "2i", 0.1067, 0.5564, 0.801], ["C", "2i", 0.1078, 0.3545, 0.2277], ["C", "2i", 0.146, 0.7221, 0.9443], ["C", "2i", 0.197, 0.2272, 0.1707], ["C", "2i", 0.2083, 0.22, 0.4592], ["C", "2i", 0.2366, 0.5952, 0.8884], ["C", "2i", 0.2435, 0.103, 0.6765], ["C", "2i", 0.3399, 0.2403, 0.5647], ["H", "2i", 0.0153, 0.2229, 0.4736], ["H", "2i", 0.0543, 0.1238, 0.6924], ["H", "2i", 0.1338, 0.0894, 0.0374], ["H", "2i", 0.1697, 0.4553, 0.7571], ["H", "2i", 0.2667, 0.0957, 0.4355], ["H", "2i", 0.28, 0.9628, 0.6733], ["H", "2i", 0.3058, 0.3781, 0.575], ["H", "2i", 0.3657, 0.1587, 0.1931], ["H", "2i", 0.3254, 0.715, 0.4169], ["H", "2i", 0.4034, 0.5256, 0.9137], ["O", "2i", 0.1566, 0.5752, 0.3633], ["O", "2i", 0.4152, 0.7871, 0.4579], ["S", "2i", 0.2815, 0.415, 0.3337], ["Cl", "2i", 0.388, 0.1334, 0.8032], ["F", "2i", 0.2701, 0.7572, 0.0306]], "relaxed_in": "r²SCAN+rVV10", "before_relaxation": {"source": "a measured one from the Crystallography Open Database", "space_group": "P-1", "cell": {"a": 5.76, "b": 7.792, "c": 12.005, "alpha": 75.97, "beta": 89.04, "gamma": 87.63}, "sites": [["C", "2i", 0.0631, 0.1903, 0.0877], ["C", "2i", 0.0962, 0.5621, 0.7967], ["C", "2i", 0.1111, 0.3477, 0.232], ["C", "2i", 0.1427, 0.7185, 0.9397], ["C", "2i", 0.1943, 0.2251, 0.1737], ["C", "2i", 0.2046, 0.2221, 0.4592], ["C", "2i", 0.2254, 0.5959, 0.8839], ["C", "2i", 0.2383, 0.1096, 0.6694], ["C", "2i", 0.3298, 0.2388, 0.5657], ["H", "2i", 0.0379, 0.2289, 0.4714], ["H", "2i", 0.0717, 0.1294, 0.6754], ["H", "2i", 0.1141, 0.1057, 0.049], ["H", "2i", 0.1496, 0.4786, 0.7576], ["H", "2i", 0.2453, 0.1086, 0.4428], ["H", "2i", 0.2674, 0.9899, 0.661], ["H", "2i", 0.3033, 0.3592, 0.5756], ["H", "2i", 0.3377, 0.1667, 0.1924], ["H", "2i", 0.3559, 0.7332, 0.4169], ["H", "2i", 0.367, 0.5357, 0.9044], ["O", "2i", 0.1814, 0.5649, 0.3654], ["O", "2i", 0.4303, 0.7915, 0.4512], ["S", "2i", 0.2882, 0.3995, 0.3399], ["Cl", "2i", 0.3741, 0.1337, 0.7975], ["F", "2i", 0.2693, 0.7508, 0.0255]]}}, "notes_on_the_results": {"notes": ["DFT reaches this structure both by itself and after a learned potential has taken the relaxation's first steps. No distortion of lower symmetry was looked for, except any that an order of spins or orbitals brings, so the crystal may be unstable against one.", "Its volume ends 7% smaller than in the measured structure from which it began. The calculation leaves out thermal and zero-point expansion.", "The strongest bonds, judged by their lengths, form separate C₉H₁₀O₂SClF groups, and the shortest contact between those is H–O at 1.71 Å. Between atoms other than H it is O–O at 2.69 Å.", "The formation energy is relative to graphite, H₂ molecules, O₂ molecules, orthorhombic S₈, Cl₂ molecules and F₂ molecules.", "No moments survive from a start with parallel spins.", "The band gap is indirect, from Γ to the zone-boundary point k = (0.5, 0.5, 0). The least direct gap lies at the zone-boundary point k = (0.5, 0, 0.5). Here k is in the reciprocal axes of the conventional cell."]}, "run_times": {"relaxation_and_ground_state": ["The learned potential PET-MAD, first guess at the structure, which DFT may not use (48 atoms): 28 s on 4 vCPUs (Intel Xeon).", "r²SCAN+rVV10 single point, 2 runs (48 atoms, 24 k-points, spin-polarised): 11 to 16 s each on 16 vCPUs (AMD EPYC).", "r²SCAN+rVV10 relaxation, 4 runs (48 atoms): from 16 s (18 k-points, 8 steps) to 35 s (24 k-points, 15 steps) on 16 vCPUs, summing to 95 s.", "r²SCAN+rVV10 single point with band energies, 2 runs (48 atoms, 24 k-points): 24 s (bands at 110 k-points) and 24 s (bands at 89 k-points) on 16 vCPUs (AMD EPYC).", "Together these used 47 vCPU-minutes."]}}